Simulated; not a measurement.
{"formula": "CsAsSe2", "space_group": "Pbca", "property": "point defect", "of": {"defect": "As on Se's site", "site": ["Se", "8c", 0.0155, 0.6323, 0.7153]}, "method": {"name": "HSE06 supercell at one k-point, with the atoms held where r²SCAN+rVV10 left them after a search in PBEsol, and corrected for its size", "program": "VASP 6.6.1, with our DFT code for the band gap and the permittivities, and pydefect 0.10.1 for the correction", "known_error": "This sort of defect wasn't checked systematically, but donors' levels deeper than 0.1 eV were 0.3 eV from measured ones on average, and anion vacancies' 0.5 eV; it binds localised holes less deeply than our study in r²SCAN, by up to 2 eV in the widest gaps."}, "notes": ["Charges from +1 to −1 were calculated, in a supercell of 64 atoms whose images lie 11.8 Å apart. There, at one mean-value k-point, away from Γ, VASP relaxed eleven defect structures with PBEsol, and then, with r²SCAN+rVV10, the best at each charge that the defect held. A relaxation stops, often at its first step in the second functional, once it is predicted to gain under 4 meV more in the first or 8 meV in the second, and that gain is counted. One that runs out of steps may have up to 50 meV left. The size correction (after Kumagai and Oba) uses a static permittivity of 6.9 to 9.1 by axis. Of two sites it is on the one that is lowest at a charge of −1, by 0.83 eV in PBEsol. Its other charges were started only there, and on another site its levels may differ.", "Only the nearest neighbours are listed, so longer bonds may be left out.", "The remaining notes are on the crystal's structure and ground state.", "A real form can lie above another if it is made at high pressure or temperature. DFT can also misrank two forms, as r²SCAN puts rutile above anatase, and hcp Co above bcc.", "The gap in r²SCAN+rVV10 is typically 20 to 30% too narrow, by our tests."], "structure": {"cell": {"a": 6.806, "b": 9.651, "c": 16.533}, "sites": [["Cs", "8c", 0.1352, 0.1953, 0.0767], ["As", "8c", 0.2379, 0.0294, 0.2847], ["Se", "8c", 0.0155, 0.6323, 0.7153], ["Se", "8c", 0.1353, 0.029, 0.4184]], "relaxed_in": "r²SCAN+rVV10", "starting_structure": "a measured one from the Crystallography Open Database"}, "values": {"host_band_gap_eV": 2.0, "stable_charges": [1, 0, -1], "transition_levels": [{"charges": "+1/0", "above_valence_band_eV": 0.43, "below_conduction_band_eV": 1.57}, {"charges": "0/-1", "above_valence_band_eV": 0.9, "below_conduction_band_eV": 1.1}]}, "ground_state": {"method": "r²SCAN+rVV10", "program": "our DFT code", "energy_above_hull_meV_per_atom": 7, "magnetic_order": "none"}, "notes_on_the_results": {"notes": ["VASP then ran HSE06 on four of the defect's structures and on the perfect cell, with the atoms held. Those are the states that were stable in r²SCAN or might become so, and the hybrid hasn't tested any other charge. The valence-band top is the perfect cell's highest level, moved by r²SCAN's step from its k-point to the true top, and the gap of 2.0 eV is HSE06's by our DFT code.", "As the Fermi level rises through the gap, the defect's charge goes from +1 to 0, then −1. (+1/0) lies 0.43 eV above the valence-band top and 1.57 eV below the conduction-band bottom. (0/−1) lies 0.90 eV above the valence-band top and 1.10 eV below the conduction-band bottom.", "Counting from the valence-band top, the study from r²SCAN+rVV10's energies, in the same gap, has (+1/0) unsettled at 0.09 eV; (0/−1) at 1.01 eV. That study's energy at a charge of 0 isn't plain r²SCAN's, whose self-interaction tends to spread a carrier. The trapped hole's energy is taken from its orbital, as calculated in the same structure without that carrier.", "At a charge of −1, it has 2 As at 2.44 Å, where Se had 2 As at 2.45 Å. At a charge of 0, with one unpaired electron and 61% of the atoms' spin on one As, it has 2 As at 2.45 Å, where Se had 2 As at 2.45 Å. At a charge of +1, it has 2 As at 2.46 to 2.52 Å and 1 Se at 2.46 Å, where Se had 2 As at 2.45 Å, and lies 0.7 Å off the site, and one Se atom has moved 1.4 Å towards the defect's site.", "With self-interaction taken out, the study in r²SCAN traps a hole 1.01 eV from the valence-band top, at a charge of 0. Methods can differ by half an eV or more on such a carrier, even on one structure.", "The remaining notes are on the crystal's structure and ground state.", "The crystal lies 7 meV per atom above another structure of this formula, a measured one (COD 2208447) in space group P2_1/c."]}, "run_times": {"this_property": ["Our DFT code, r²SCAN single point (32 atoms, 12 k-points): 24 s on 4 vCPUs (AMD EPYC).", "Our DFT code, r²SCAN single point (32 atoms, 40 k-points): 21 s on 16 vCPUs (AMD EPYC).", "Our DFT code, r²SCAN single point with band energies, 3 runs (32 atoms): from 23 s (12 k-points, bands at 18 k-points) to 31 s (12 k-points, bands at 39 k-points) on 16 vCPUs, summing to 80 s.", "Our DFT code, HSE06 single point with band energies (32 atoms, 6 k-points, bands at 2 k-points): 4.2 min on 32 vCPUs (Intel Xeon).", "Our DFT code, r²SCAN DFPT Γ-point phonons, permittivity and Born charges with their ground state (32 atoms, 18 k-points, further k-points of its own for the field's response): 8.1 min on 16 vCPUs (Intel Xeon).", "pydefect, finite-size charge corrections, 21 runs: 2 to 6 s each on 4 vCPUs (AMD EPYC), summing to 63 s.", "Its runs, timed or not, include those on the perfect crystal, and the semilocal search for the defect's structures."]}}